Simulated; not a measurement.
{"formula": "Pt2Sn3", "space_group": "P6_3/mmc", "property": "electron–phonon coupling and superconductivity", "method": {"name": "Harmonic phonons and their coupling to the electrons by linear response in r²SCAN, without spin–orbit coupling, and then the isotropic Eliashberg equations, with an assumed μ* of 0.13, the conventional value (arXiv:cond-mat/9604124), which we take at the phonons' root mean square energy", "program": "dft", "known_error": "In our tests on 39 superconductors it gave 0.3 to 5.5 times the measured transition temperature, and typically 1.3 times, on 20 its λ was typically 1.5 times the value inferred from experiment, and a few metals that hardly superconduct, or don't, got transitions of up to 12 K."}, "notes": ["The mesh of phonons stands for a supercell 13 Å wide. The electrons' smearing of 0.4 eV, with which the phonons were calculated, can hide a weak charge-density wave. For the sums over the Fermi surface, the phonons and their coupling were interpolated onto a much denser mesh.", "Spin–orbit coupling is left out, which may matter with Pt.", "A transition temperature of zero means that none was found down to 0.1 K.", "Our own script gets the gap at 0 K, which is Δ and not 2Δ, from the isotropic transition by Mitrović's fit, the coherence length from that gap, and the penetration depth from λ and the plasma energy, as means over directions for a crystal without defects."], "caution": "Some of these results are doubtful; see the notes after them.", "structure": {"cell": {"a": 4.37, "c": 13.058}, "sites": [["Pt", "4f", "1/3", "2/3", 0.1429], ["Sn", "2b", 0, 0, 0.25], ["Sn", "4f", "1/3", "2/3", 0.5711]], "relaxed_in": "r²SCAN", "starting_structure": "a measured one from the Crystallography Open Database"}, "values": {"electron_phonon_coupling_lambda": 0.42, "lambda_by_the_element_that_moves": {"Pt": 0.22, "Sn": 0.2}, "three_lowest_branches_share_of_lambda_percent": 34, "most_strongly_coupled_share_of_the_zone_that_gives_half_of_lambda_percent": 39, "superconducting_temperature_K": 0.21, "superconducting_temperature_at_other_mu_star_K": {"0.10": 0.46, "0.16": 0}, "superconducting_temperature_anisotropic_K": 0.23, "superconducting_temperature_by_mcmillans_formula_K": 0.25, "superconducting_temperature_by_allen_and_dynes_formula_K": 0.25, "superconducting_gap_meV": 0.032, "london_penetration_depth_nm": 42, "coherence_length_nm": 4400, "sommerfeld_coefficient_with_phonon_enhancement_mJ_per_K2_per_mol_of_formula_units": 5.0, "states_of_both_spins_at_fermi_level_per_eV_per_atom": 0.3, "plasma_energy_eV": 5.7, "root_mean_square_fermi_speed_1e6_m_per_s": 0.94, "coupling_weighted_logarithmic_mean_phonon_energy_meV": 8.4, "coupling_weighted_root_mean_square_phonon_energy_meV": 11, "lambda_times_mean_square_phonon_energy_meV2": 53, "phonon_energy_below_which_half_of_lambda_lies_meV": 8.2, "highest_phonon_energy_meV": 23}, "ground_state": {"method": "r²SCAN", "program": "dft", "energy_above_hull_meV_per_atom": 0, "magnetic_order": "none"}, "notes_on_the_results": {"notes": ["The anisotropic transition temperature is from equations that let the gap vary over the Fermi surface, and follow the density of states away from the Fermi level. At a quarter of that temperature, the middle 90% of the states at the Fermi level have gaps of 0.027 to 0.046 meV, a spread of 56% of their mean. With a transition under 1 K, that spread is unsure, and isn't among the values.", "With an eighth of the points on the mesh for the Fermi surface, λ comes out 1% lower, and the transition within 0.1 K. The full mesh's density of states is within 3% of the converged one. The phonons' own mesh wasn't refined. The phonons were calculated directly at none of the wavevectors that would double the primitive cell, so an instability there could be missed."]}, "run_times": {"this_property": ["r²SCAN single point, 2 runs (10 atoms): 8 s (54 k-points) and 17 s (484 k-points) on 4 vCPUs (AMD EPYC).", "r²SCAN relaxation (10 atoms, 243 k-points, 4 steps): 11 s on 16 vCPUs (AMD EPYC).", "r²SCAN DFPT electron–phonon coupling with its ground state, Boltzmann resistivity and Eliashberg equations (10 atoms, 243 k-points, 9-point q-mesh, 4,608-point fine k- and q-mesh): 13 min on 60 vCPUs (AMD EPYC).", "Together these used 13 vCPU-hours."]}}